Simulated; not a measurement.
{"formula": "ZnInPS", "space_group": "R3m", "property": "point defect", "of": {"defect": "P vacancy"}, "method": {"name": "HSE06 supercell at one k-point, with the atoms held where r²SCAN left them after a search in PBEsol, and corrected for its size", "program": "VASP 6.6.1, with our DFT code for the band gap and the permittivities, and pydefect 0.10.1 for the correction", "known_error": "Seven anion vacancies' levels were 0.5 eV from measured ones on average."}, "notes": ["Charges from +3 to −1 were calculated, in a supercell of 48 atoms whose images lie 10.6 Å apart. There, at one mean-value k-point, away from Γ, VASP relaxed 13 defect structures with PBEsol, and then, with r²SCAN, the best at each charge that the defect held. A relaxation stops, often at its first step in the second functional, once it is predicted to gain under 4 meV more in the first or 8 meV in the second, and that gain is counted. One that runs out of steps may have up to 50 meV left. The size correction (after Kumagai and Oba) uses a static permittivity of 10.3 to 11.5 by axis.", "The remaining notes are on the crystal's structure and ground state.", "The gap in r²SCAN is typically 20 to 30% too narrow, by our tests."], "caution": "Some of these results are doubtful; see the notes after them.", "values": {"host_band_gap_eV": 1.69, "stable_charges": [1, 0, -1], "further_charges_may_be_stable": true, "transition_levels": [{"charges": "+1/0", "above_valence_band_eV": 0.98, "below_conduction_band_eV": 0.72}, {"charges": "0/-1", "above_valence_band_eV": 1.35, "below_conduction_band_eV": 0.35}]}, "structure": {"cell": {"a": 4.033, "c": 19.538}, "sites": [["Zn", "3a", 0, 0, 0], ["In", "3a", 0, 0, 0.4977], ["P", "3a", 0, 0, 0.1196], ["S", "3a", 0, 0, 0.6279]], "relaxed_in": "r²SCAN", "starting_structure": "a calculated one from the Alexandria database"}, "ground_state": {"method": "r²SCAN", "program": "our DFT code", "energy_above_hull_meV_per_atom": 67, "magnetic_order": "none"}, "notes_on_the_results": {"notes": ["VASP then ran HSE06 on five of the defect's structures and on the perfect cell, with the atoms held. Those are the states that were stable in r²SCAN or might become so, and the hybrid hasn't tested any other charge. The valence-band top is the perfect cell's highest level, moved by r²SCAN's step from its k-point to the true top, and the gap of 1.7 eV is HSE06's by our DFT code.", "As the Fermi level rises through the gap, the defect's charge goes from +1 to 0, then −1. (+1/0) lies 0.98 eV above the valence-band top and 0.72 eV below the conduction-band bottom. (0/−1) lies 1.35 eV above the valence-band top and 0.35 eV below the conduction-band bottom.", "Counting from the valence-band top, the study from r²SCAN's energies, in the same gap, has (+1/0) at 0.88 eV; (0/−1) at 1.31 eV.", "At a charge of +1, its nearest Zn (at first 2.34 Å away) moves about 0.65 Å outwards, and its 3 nearest In (at first 2.49 Å away) move about 0.3 Å inwards. At a charge of 0, with one unpaired electron and 54% of the atoms' spin on two In, its nearest Zn (at first 2.34 Å away) moves about 0.6 Å outwards, and its 3 nearest In (at first 2.49 Å away) move by 0.3 to 0.6 Å inwards. At a charge of −1, its nearest Zn (at first 2.34 Å away) moves about 0.55 Å outwards, and its 3 nearest In (at first 2.49 Å away) move by 0.3 to 0.7 Å inwards.", "The study in r²SCAN has these doubts, which the hybrid hasn't tested. With the Fermi level at the valence-band top, S on P's site and a distant vacancy of S together cost 1.0 eV less, so there this vacancy may turn into such a pair."]}, "run_times": {"this_property": ["Our DFT code, r²SCAN single point (4 atoms, 108 k-points): 3 s on 4 vCPUs (AMD EPYC).", "Our DFT code, HSE06 single point (4 atoms, 196 k-points): 11 s on 16 vCPUs (AMD EPYC).", "Our DFT code, r²SCAN single point with band energies (4 atoms, 196 k-points, bands at 4 k-points): 3 s on 4 vCPUs (AMD EPYC).", "Our DFT code, r²SCAN DFPT Γ-point phonons, permittivity and Born charges with their ground state (4 atoms, 256 k-points, 864-point k-mesh for the density and further k-points of its own for the field's response): 21 s on 16 vCPUs (AMD EPYC).", "pydefect, finite-size charge corrections, 18 runs: 1 to 4 s each on 4 vCPUs (AMD EPYC), summing to 49 s.", "Its runs, timed or not, include those on the perfect crystal, and the semilocal search for the defect's structures."]}}